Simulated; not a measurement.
{"formula": "YPd3Cu2", "space_group": "P6/mmm", "property": "electric field gradients and quadrupole couplings", "method": {"name": "r²SCAN", "program": "our DFT code", "known_error": "In our tests on 74 crystals, 83 quadrupole couplings of various elements lay typically 10% from the measured ones, and within 25% four times in five, though small ones can be far off."}, "notes": ["The gradients are for atoms at rest. Vzz is the tensor's principal value of largest size. A coupling is the size of eQVzz/h, for the isotope's tabulated quadrupole moment Q (Stone, IAEA, INDC(NDS)-0833, 2021).", "The gradient at Pd is what is left of large parts that cancel. In our repeats of gradients over 0.3 × 10²¹ V/m² that passed our other checks, our DFT code's and VASP's sizes differed by over a quarter at 3 of 36 sites of Pd and 12 of 55 of Pt."], "caution": "Some of these results are doubtful; see the notes after them.", "structure": {"cell": {"a": 5.324, "c": 4.043}, "sites": [["Y", "1a", 0, 0, 0], ["Pd", "3g", 0.5, 0, 0.5], ["Cu", "2c", "1/3", "2/3", 0]], "relaxed_in": "r²SCAN", "starting_structure": "a calculated one from the Alexandria database"}, "values": {"sites": {"Y": {"Vzz_1e21_V_per_m2": 4.33, "asymmetry": 0.0}, "Pd": {"Vzz_1e21_V_per_m2": -10.4, "asymmetry": 0.35, "isotope": "105Pd", "quadrupole_coupling_size_MHz": 167, "highest_NQR_line_MHz": 48.8}, "Cu": {"Vzz_1e21_V_per_m2": -5.11, "asymmetry": 0.0, "Vzz_axis": "along c", "isotope": "63Cu", "quadrupole_coupling_size_MHz": 27.2, "highest_NQR_line_MHz": 13.6}}}, "ground_state": {"method": "r²SCAN", "program": "our DFT code", "energy_above_hull_meV_per_atom": 126, "magnetic_order": "none"}, "notes_on_the_results": {"notes": ["By Löwdin's projections, Cu's d orbitals hold 9.74 electrons, and dxy + dx²−y² − (dxz + dyz)/2 − dz² is +0.02, with z along the axis of Vzz. These counts move charge from anions to cations, so they compare only between sites with like neighbours, and to about 0.03 electron. A positive imbalance makes Vzz more positive, but uneven p orbitals, which aren't counted, often outweigh it.", "At Y and Pd, a coarser mesh of k-points may change the gradient by up to a quarter, or by 0.04 × 10²¹ V/m² where it is small."]}, "run_times": {"this_property": ["Our DFT code, r²SCAN single point with electric field gradients (6 atoms, 5,120 k-points): 12 s on 16 vCPUs (AMD EPYC).", "Our DFT code, r²SCAN single point with electric field gradients (6 atoms, 2,304 k-points): 23 s on 4 vCPUs (Intel Xeon).", "Our DFT code, r²SCAN single point (6 atoms, 1,200 k-points): 27 s on 4 vCPUs (Intel Xeon).", "Together these used 6.5 vCPU-minutes."]}}